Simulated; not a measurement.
{"what": "The passage of one Cs atom through monolayer InSe with no defect.", "series": ["Metals through monolayer InSe with no defect (the metal changes)", "Cs through openings in monolayer InSe (the opening changes)", "Cs through sheets with no defect (the sheet changes)"], "method": "Plane-wave PAW DFT in our DFT code, with a smooth cutoff about 450 eV, Gaussian smearing of 0.01 eV, a dipole correction and a search for lower electronic states at each minimum and top. Structures, and every value that names no other method, are from r²SCAN+rVV10 on Γ alone, at its own lattice constant. The values of HSE06+rVV10, rev-vdW-DF2, RPBE are single points at those structures, and not their own minima or saddles. HSE06's rVV10 has our DFT code's own fitted damping. RPBE has no dispersion. Each value under energies includes the change that r²SCAN+rVV10 gave on a Γ-centred 3×3 k-mesh. The periodic cell is neutral, with one guest, and the sheet free-standing, with no substrate, metal film or field. Energies are static, with no zero-point or thermal terms, and with collinear spin and no spin–orbit coupling.", "search": "The learned potential PET-MAD-S 1.6 proposed the structures: it dropped the atom on up to ten spots of each face (or of one, where they're alike) and put it at 16 random places in the sheet, all within 2.9 Å of the cell's middle, and relaxed 15 ways through, of which 2 had their minima relaxed in DFT. The minima and tops given here were then relaxed in r²SCAN+rVV10, with every atom free and the cell fixed, the tops by a climbing elastic band. The atom was also dropped on any of the usual sites that those lacked in r²SCAN+rVV10 itself. The path is the lowest over all those hops, which may be joined through copies by symmetry. Hops that looked far lower than the highest weren't climbed. No path was tried on which the atom stays behind in place of one of the sheet's, so a lower route may exist.", "lab_check": "The barriers are unchecked, as we found no measured one for a metal's passage through a known opening. Against related measurements, mostly on supported sheets or bulk crystals, r²SCAN+rVV10 missed two of our marks. Taking a top under the free atom's energy plus 0.3 eV as passable, it gave 4 of 5 reported outcomes (3 of them inferred with DFT's help), but not the only one that was blocked, Au at bilayer silica. For K on graphene it gave a binding 46% (0.46 eV) stronger, and a height just over 7% lower, than those on graphite, against marks of 25% and 7%. It met our marks on 6 bond lengths in graphene's holes (1.2% off on average; 4 are EXAFS fits of N-doped carbon powders) and on adatoms' sites and magnetism (5 of 6 right, but not Co's site).", "known_errors": "The search can miss a lower path or minimum. A second one, with other random starts and twice the effort, moved 5 of 58 random cases' barriers by over 0.1 eV: one down by 0.4 eV (53%), and four up by 8 to 14%. Another learned potential led DFT to a barrier over 0.1 eV lower in 2 of 27 (by 4 to 5%), and to such a deeper minimum in 1 of 28 (by 7% of its binding). Cells about twice as large moved 10 barriers by 0.05 eV on average (1.5% of their mean, but 45% of the smallest), and their binding energies by up to 7%, though the cases that depend most on the k-mesh weren't among them. In 4 cases VASP, on the same structures, differed by up to 0.02 eV in the barrier (at most 8%) and up to 0.13 eV in the binding energy (29% of that one).", "definitions": "A minimum counts if the guest has pulled none of the sheet's atoms from its place, or else only where no other was found. A landing is the lowest such one that an atom dropped from that side relaxed into, which can lie within the sheet, or at which the proposed paths stopped at over 3.2 Å from the middle on that side, if the way from there has the same top. A barrier is the path's top over that landing, so it leaves out the energy to get away again afterwards. The binding energy is the free atom's and the empty sheet's, less that of the deepest minimum that counts, which needn't lie on the path. A height is over the sheet's middle plane, as that lies about the atom. The solid metal is bcc Cs. An atom is out of its place if it has lost over half of its bonds or, except at a landing, if the guest has taken its site. Such exchanges weren't searched for, and can lie much deeper.", "doubts": ["Some of these results are doubtful; see the notes after them."], "empty_sheet": {"cell": "In32Se32", "unstrained_lattice_constant_A": 4.007, "faces_are_alike": true, "widest_straight_channel_radius_to_the_nuclei_A": 2.31, "cell_moment_muB": {"r²SCAN+rVV10": 0.0, "HSE06+rVV10": 0.0, "rev-vdW-DF2": 0.0, "RPBE": 0.0}, "highest_filled_and_lowest_empty_level_from_the_upper_vacuum_eV": {"r²SCAN+rVV10": [-6.32, -4.19], "HSE06+rVV10": [-6.59, -4.11]}}, "free_atom_moment_muB": {"r²SCAN+rVV10": 1.0, "HSE06+rVV10": 1.0, "rev-vdW-DF2": 1.0, "RPBE": 1.0}, "energies": {"barrier_from_above_eV": {"r²SCAN+rVV10": 3.16, "HSE06+rVV10": 2.99, "rev-vdW-DF2": 3.0, "RPBE": 2.94}, "binding_energy_eV": {"r²SCAN+rVV10": 1.88, "HSE06+rVV10": 1.81, "rev-vdW-DF2": 1.91, "RPBE": 1.41}, "top_over_the_free_atom_eV": {"r²SCAN+rVV10": 1.28, "HSE06+rVV10": 1.18, "rev-vdW-DF2": 1.09, "RPBE": 1.52}, "deepest_minimum_over_the_solid_metal_eV": {"r²SCAN+rVV10": -1.1}, "top_over_the_solid_metal_eV": {"r²SCAN+rVV10": 2.06}}, "agreement": {"barrier_from_above": "The 4 functionals span 0.22 eV (7% of r²SCAN+rVV10's value), and agree on the sign.", "binding_energy": "The 4 functionals span 0.50 eV (27% of r²SCAN+rVV10's value), and agree on the sign.", "top_over_the_free_atom": "The 4 functionals span 0.43 eV (34% of r²SCAN+rVV10's value), and agree on the sign."}, "rates": {"about": "log₁₀ of the passages a second of an atom at the upper landing, by Arrhenius's law with an assumed, and not calculated, attempt frequency of 10¹³ per second. It leaves out getting away on the far side, and the atom's leaving by easier ways.", "at_100_C": {"r²SCAN+rVV10": -29.7, "HSE06+rVV10": -27.4, "rev-vdW-DF2": -27.5, "RPBE": -26.7, "spread_in_decades": 3.0}, "at_400_C": {"r²SCAN+rVV10": -10.7, "HSE06+rVV10": -9.4, "rev-vdW-DF2": -9.5, "RPBE": -9.0, "spread_in_decades": 1.6}}, "landing_from_above": {"height_A": 5.34, "nearest_neighbours_A": {"Se": [3.55, 3.55, 3.55]}, "guest_hirshfeld_moment_muB": 0.01, "guest_bader_charge_e": 0.89, "largest_move_of_a_sheet_atom_A": 0.08, "cell_moment_muB": {"r²SCAN+rVV10": 1.0, "HSE06+rVV10": 1.0, "rev-vdW-DF2": 0.9, "RPBE": 0.98}, "about_the_moments": "On the finer k-mesh r²SCAN+rVV10 gives the cell 0.55 μB, so these moments, and the splitting of any levels, come partly from the coarser one.", "highest_filled_and_lowest_empty_level_from_the_upper_vacuum_eV": {"r²SCAN+rVV10": [-3.09, -3.03], "HSE06+rVV10": [-3.13, -2.99]}}, "top_of_the_path": {"height_A": 2.92, "nearest_neighbours_A": {"Se": [3.16, 3.17, 3.17]}, "guest_hirshfeld_moment_muB": 0.06, "guest_bader_charge_e": 0.76, "sheet_bonds_opened": ["In–In from 2.79 to 8.34 Å", "In–Se from 2.64 to 7.88 Å", "In–Se from 2.64 to 7.88 Å"], "largest_move_of_a_sheet_atom_A": 6.45, "cell_moment_muB": {"r²SCAN+rVV10": 1.0, "HSE06+rVV10": 1.0, "rev-vdW-DF2": 1.0, "RPBE": 1.0}, "highest_filled_and_lowest_empty_level_from_the_upper_vacuum_eV": {"r²SCAN+rVV10": [-5.77, -4.94], "HSE06+rVV10": [-6.14, -4.81]}, "energy_of_bending_the_sheet_alone_eV": 4.81}, "path": {"about": "From above to below, in r²SCAN+rVV10, without the finer mesh. Energies count from the landing from above, and the images' include the smearing's entropy.", "steps": [{"minimum_eV": 0.0, "height_A": 5.34, "nearest_neighbours_A": {"Se": [3.55, 3.55, 3.55]}}, {"hop": "not climbed, as it looked far lower than the highest"}, {"minimum_eV": 1.76, "height_A": 5.01, "nearest_neighbours_A": {"Se": [3.43, 3.46, 3.69]}}, {"hop": "a copy of another by symmetry", "top_eV": 3.2, "images_height_A": [5.01, 5.04, 4.92, 4.99, 4.35, 2.92, 1.98, 1.31, 0.12], "images_eV": [1.76, 1.4, 1.37, 1.46, 2.21, 3.2, 2.89, 2.86, 2.07], "images_cell_moment_muB": [1.0, 1.0, 1.0, 1.0, 1.0, 1.0, 1.0, 1.0, 1.0], "its_dips_relaxed": [{"minimum_eV": 1.37, "height_A": 4.86, "nearest_neighbours_A": {"Se": [3.43, 3.44, 3.7]}}]}, {"minimum_eV": 2.07, "height_A": 0.12, "nearest_neighbours_A": {"Se": [3.48, 3.48, 3.52, 3.8, 3.81], "In": [3.77]}}, {"hop": "climbed", "top_eV": 2.2, "images_height_A": [0.12, 0.11, 0.11, 0.1, 0.11, 0.09, -0.11], "images_eV": [2.07, 2.16, 2.17, 2.2, 1.98, 1.71, 1.68], "images_cell_moment_muB": [1.0, 1.0, 1.0, 1.0, 1.0, 1.0, 1.0]}, {"minimum_eV": 1.68, "height_A": -0.11, "nearest_neighbours_A": {"Se": [3.55, 3.55, 3.56, 3.8, 3.8, 3.8], "In": [3.79]}}, {"hop": "climbed", "top_eV": 2.2, "images_height_A": [-0.11, -0.11, -0.11, -0.1, -0.11, -0.11, -0.1, -0.12], "images_eV": [1.68, 1.93, 2.01, 2.2, 2.14, 2.15, 2.14, 2.07], "images_cell_moment_muB": [1.0, 1.0, 1.0, 1.0, 1.0, 1.0, 1.0, 1.0]}, {"minimum_eV": 2.07, "height_A": -0.12, "nearest_neighbours_A": {"Se": [3.48, 3.48, 3.52, 3.8, 3.81], "In": [3.77]}}, {"hop": "climbed", "top_eV": 3.2, "images_height_A": [-0.12, -1.31, -1.98, -2.92, -4.35, -4.99, -4.92, -5.04, -5.01], "images_eV": [2.07, 2.86, 2.89, 3.2, 2.21, 1.46, 1.37, 1.4, 1.76], "images_cell_moment_muB": [1.0, 1.0, 1.0, 1.0, 1.0, 1.0, 1.0, 1.0, 1.0], "its_dips_relaxed": [{"minimum_eV": 1.37, "height_A": -4.86, "nearest_neighbours_A": {"Se": [3.43, 3.44, 3.7]}}]}, {"minimum_eV": 1.76, "height_A": -5.01, "nearest_neighbours_A": {"Se": [3.43, 3.46, 3.69]}}, {"hop": "not climbed, as it looked far lower than the highest"}, {"minimum_eV": 0.0, "height_A": -5.34, "nearest_neighbours_A": {"Se": [3.55, 3.55, 3.55]}}]}, "structures": {"about": "Cartesian positions in Å, from r²SCAN+rVV10, of the guest and of 24 of the sheet's atoms about its way.", "cell": [[16.03, 0.0, 0.0], [-8.015, 13.882, 0.0], [0.0, 0.0, 19.0]], "empty": ["In 0.00 2.31 1.39", "In 0.00 2.31 -1.39", "Se 2.00 1.16 2.67", "Se 2.00 1.16 -2.67", "In -2.01 5.78 1.39", "In -2.00 5.78 -1.39", "Se 0.00 4.63 2.67", "Se 0.00 4.63 -2.67", "In 2.00 -1.16 1.39", "In 2.00 -1.16 -1.39", "Se 4.01 -2.31 2.67", "In 4.01 2.31 1.39", "In 4.01 2.31 -1.39", "In 2.00 5.78 1.39", "In 2.00 5.78 -1.39", "Se -4.01 -2.31 -2.67", "In -4.01 2.31 1.39", "In -4.01 2.31 -1.39", "Se -2.00 1.16 2.67", "Se -2.00 1.16 -2.67", "In -2.00 -1.16 1.39", "In -2.00 -1.16 -1.39", "Se 0.00 -2.31 2.67", "Se 0.00 -2.31 -2.67"], "landing_from_above": ["Cs 0.00 0.00 5.29", "In 0.00 2.35 1.33", "In 0.00 2.32 -1.46", "Se 2.01 1.16 2.60", "Se 2.02 1.16 -2.70", "In -2.01 5.79 1.41", "In -2.00 5.79 -1.38", "Se 0.00 4.61 2.68", "Se 0.00 4.65 -2.68", "In 2.03 -1.18 1.33", "In 2.01 -1.16 -1.46", "Se 3.99 -2.31 2.68", "In 4.06 2.35 1.38", "In 4.01 2.32 -1.41", "In 2.01 5.79 1.41", "In 2.00 5.79 -1.38", "Se -4.03 -2.33 -2.68", "In -4.06 2.35 1.38", "In -4.01 2.32 -1.41", "Se -2.01 1.16 2.60", "Se -2.02 1.16 -2.70", "In -2.03 -1.17 1.33", "In -2.01 -1.16 -1.46", "Se 0.00 -2.32 2.60", "Se 0.00 -2.33 -2.70"], "top_of_the_path": ["Cs 0.00 2.25 2.88", "In 0.00 7.87 4.66", "In 0.00 2.22 -1.47", "Se 2.72 0.65 3.08", "Se 2.03 1.04 -2.67", "In -1.96 5.73 1.39", "In -1.97 5.67 -1.40", "Se 0.00 5.41 3.11", "Se 0.00 4.55 -2.74", "In 2.07 -1.22 1.45", "In 2.02 -1.25 -1.34", "Se 4.07 -2.53 2.57", "In 4.02 2.13 1.44", "In 4.01 2.20 -1.35", "In 1.96 5.73 1.39", "In 1.97 5.67 -1.40", "Se -3.99 -2.37 -2.74", "In -4.02 2.13 1.44", "In -4.01 2.20 -1.34", "Se -2.72 0.64 3.08", "Se -2.03 1.04 -2.67", "In -2.07 -1.22 1.45", "In -2.02 -1.25 -1.34", "Se 0.00 -2.40 2.61", "Se 0.00 -2.37 -2.64"]}, "notes_on_the_results": {"doubts": ["The finer k-mesh moved r²SCAN+rVV10's binding energy from 2.16 to 1.88 eV, so it probably depends on the cell's size too. On that mesh the guest leaves a band partly filled, which at this coverage costs an energy that a lone atom wouldn't pay."]}, "run_times": ["relaxation with r²SCAN+rVV10 in our DFT code (4 atoms): 9 s on 8 vCPUs (AMD EPYC).", "starting structures, relaxed by the learned potential PET-MAD-S 1.6 (64 atoms): 29 s on 4 vCPUs (AMD EPYC).", "r²SCAN+rVV10 relaxations in our DFT code, with searches for lower electronic states, 14 runs (64 to 65 atoms): 48 to 952 s each on 16 vCPUs (AMD EPYC, AMD EPYC 9755, Intel Xeon, Intel Xeon 6975P-C).", "a search for resting places and paths, by the learned potential PET-MAD-S 1.6 (65 atoms): 1,581 s on 8 vCPUs (Intel Xeon).", "r²SCAN+rVV10 climbing elastic band in our DFT code, with a search for lower electronic states at its top, 10 runs (65 atoms): 402 to 2,867 s each on 16 vCPUs (AMD EPYC, Intel Xeon).", "single points in our DFT code, with searches for lower electronic states, by r²SCAN+rVV10, rev-vdW-DF2, RPBE, 4 runs (1 to 65 atoms): 65 to 797 s each on 16 vCPUs (AMD EPYC, AMD EPYC 9755, Intel Xeon).", "HSE06+rVV10 single point in our DFT code, started from r²SCAN+rVV10's, with searches for lower electronic states, 2 runs (65 atoms): 23 to 37 s each on one H100.", "single points in our DFT code, with searches for lower electronic states, by r²SCAN+rVV10 (64 atoms): 753 s on 16 vCPUs (Intel Xeon).", "HSE06+rVV10 single point in our DFT code, started from r²SCAN+rVV10's, with searches for lower electronic states, 2 runs (1 to 64 atoms): 26 to 27 s each on one H200.", "r²SCAN+rVV10 relaxation of the solid metal in our DFT code (1 atoms): 25 s on 8 vCPUs (Intel Xeon)."]}